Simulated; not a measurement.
{"formula": "ThBrF3", "space_group": "Pnma", "property": "refractive index and optical absorption", "method": {"name": "r²SCAN by independent particles, moved to HSE06's gap, without excitons, local fields, phonons or spin–orbit coupling", "program": "dft", "known_error": "In our tests on 54 crystals with direct gaps over 1.2 eV, it missed the refractive index measured below the gap by 3% on average, while Abbe numbers were about a quarter too high, and absorption near the edge was often only half the measured."}, "notes": ["The onsets rest on HSE06's gap, which is too narrow in such halides, and leave out excitons, which lower a real edge and so take back part of that error. In our tests on five, that gap lay from 1.5 eV under the measured edge of absorption to 0.3 above it.", "The remaining notes are on the crystal's structure and ground state.", "The gap of a halide in r²SCAN is typically 25 to 35% too narrow, by our tests."], "structure": {"cell": {"a": 8.342, "b": 4.015, "c": 10.416}, "sites": [["Th", "4c", 0.1232, 0.25, 0.1515], ["Br", "4c", 0.1759, 0.25, 0.5017], ["F", "4c", 0.0357, 0.25, 0.9319], ["F", "4c", 0.3843, 0.25, 0.2405], ["F", "4c", 0.3566, 0.25, 0.7605]], "relaxed_in": "r²SCAN", "starting_structure": "a calculated one from the Alexandria database"}, "values": {"refractive_index_at_long_wavelengths": 1.81, "electronic_permittivity": 3.27, "refractive_index_at_589_nm": 1.84, "refractive_index_at_589_nm_by_polarisation": {"along a": 1.82, "along b": 1.87, "along c": 1.82}, "birefringence_at_long_wavelengths": 0.054, "birefringence_at_589_nm": 0.058, "abbe_number": 41, "onset_of_direct_absorption_at_1_per_μm_eV": 5.37, "onset_above_band_gap_eV": 0.28, "onset_of_direct_absorption_at_10_per_μm_eV": 5.63, "direct_absorption_at_589_nm_per_μm": 0, "efficiency_of_an_ideal_solar_cell_0.5_μm_thick_by_direct_absorption_percent": 0.0}, "ground_state": {"method": "r²SCAN", "program": "dft", "energy_above_hull_meV_per_atom": 0, "magnetic_order": "none"}, "notes_on_the_results": {"notes": ["Every transition is moved up by 1.17 eV, which makes the least direct gap 5.10 eV, as in HSE06. That is also its band gap.", "The transition across r²SCAN's least direct gap, at Γ, is forbidden or nearly so: its Kane energy 2|p|²/m is under 0.01 eV. The first transition at that point whose mean Kane energy is 1 eV or more lies 0.71 eV higher.", "The polarisations' onsets lie close together: their spread, from where one reaches 1 per μm to where all do, is 0.02 eV.", "Up to 12 eV, the mean ε₂, smoothed by 0.1 eV, has peaks of 2.7 at 6.2 eV and 5.4 at 9.3 eV."]}, "run_times": {"this_property": ["HSE06 single point with band energies (20 atoms, 20 k-points, bands at 6 k-points): 21 s on 16 vCPUs (AMD EPYC).", "r²SCAN single point with independent-particle optics (20 atoms, 60 k-points, 30-point k-mesh for the optics, 198 bands, k·p interpolation between the k-points): 1.9 min on 4 vCPUs (Intel Xeon).", "r²SCAN single point with independent-particle optics (20 atoms, 60 k-points, 1 k-point for the optics, 87 empty bands): 31 s on 4 vCPUs (Intel Xeon).", "Together these used 15 vCPU-minutes."]}}